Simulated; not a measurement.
{"formula": "UTcNi2", "space_group": "P4/mmm", "property": "electric field gradients and quadrupole couplings", "method": {"name": "r²SCAN", "program": "our DFT code", "known_error": "In our tests on 74 crystals, 83 quadrupole couplings of various elements lay typically 10% from the measured ones, and within 25% four times in five, though small ones can be far off."}, "notes": ["The gradients are for atoms at rest. Vzz is the tensor's principal value of largest size. A coupling is the size of eQVzz/h, for the isotope's tabulated quadrupole moment Q (Stone, IAEA, INDC(NDS)-0833, 2021).", "Spin–orbit coupling is left out, which can move the gradients at and beside U. In our tests it moved some heavy elements' by next to nothing, and Bi's in Bi₂Se₃ by over half.", "The gradient at Ni is less sure than the known error says. In our repeats of gradients over 0.3 × 10²¹ V/m² that passed our other checks, our DFT code's and VASP's sizes differed by over a quarter at 17 of 48 sites of Ni and 12 of 44 of Ir, against 4% of all others.", "The remaining notes are on the crystal's structure and ground state.", "DFT can miss strong correlation in the 5f bands of uranium, so the real states at the Fermi level may be quite different."], "caution": "Some of these results are doubtful; see the notes after them.", "structure": {"cell": {"a": 3.778, "c": 3.988}, "sites": [["U", "1a", 0, 0, 0], ["Tc", "1c", 0.5, 0.5, 0], ["Ni", "2e", 0, 0.5, 0.5]], "relaxed_in": "r²SCAN", "starting_structure": "a calculated one from the Alexandria database"}, "values": {"sites": {"U": {"Vzz_1e21_V_per_m2": null}, "Tc": {"Vzz_1e21_V_per_m2": -13.6, "asymmetry": 0.0, "isotope": "99Tc", "quadrupole_coupling_size_MHz": 42.6, "highest_NQR_line_MHz": 7.1}, "Ni": {"Vzz_1e21_V_per_m2": -4.95, "asymmetry": 0.24, "Vzz_axis": "at right angles to c", "isotope": "61Ni", "quadrupole_coupling_size_MHz": 19.4, "highest_NQR_line_MHz": 9.78}}}, "ground_state": {"method": "r²SCAN", "program": "our DFT code", "energy_above_hull_meV_per_atom": 0, "magnetic_order": "none"}, "notes_on_the_results": {"notes": ["In 10²¹ V/m², Vzz comes out as −36.0 (asymmetry 0.00) at U. That isn't given as a value, since the f shell may be partly filled, and this calculation can't be relied on for which of its orbitals are filled.", "By Löwdin's projections, Ni's d orbitals hold 8.77 electrons, and dxy + dx²−y² − (dxz + dyz)/2 − dz² is −0.07, with z along the axis of Vzz. These counts move charge from anions to cations, so they compare only between sites with like neighbours, and to about 0.03 electron. A positive imbalance makes Vzz more positive, but uneven p orbitals, which aren't counted, often outweigh it.", "At Tc, a coarser mesh of k-points may change the gradient by up to a quarter, or by 0.04 × 10²¹ V/m² where it is small."]}, "run_times": {"this_property": ["Our DFT code, r²SCAN single point with electric field gradients (4 atoms, 17,100 k-points): 79 s on 16 vCPUs (Intel Xeon).", "Our DFT code, r²SCAN single point with electric field gradients (4 atoms, 6,750 k-points): 57 s on 4 vCPUs (Intel Xeon).", "Our DFT code, r²SCAN single point (4 atoms, 3,564 k-points): 44 s on 4 vCPUs (Intel Xeon).", "Together these used 28 vCPU-minutes."]}}